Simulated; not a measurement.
{"formula": "K2CeCuF8", "space_group": "P-1", "property": "relaxed structure and formation energy", "method": {"name": "r²SCAN", "program": "dft", "known_error": "On oxides and halides in our tests, it missed measured formation enthalpies by 0.07 eV per atom and volumes by 1% on average. Its competing phases and elements may have used any of our builds. Put on one zero, their energies agreed within 0.13 meV per atom in nine of ten, but about one magnetic run in fifty ended in another state."}, "notes": ["A learned potential took the relaxation's first steps, and DFT finished it. No distortion of lower symmetry was looked for, except any that an order of spins or orbitals brings, so the crystal may be unstable against one.", "The hull is built from a list of measured and predicted phases of these elements, in the same method. Most of those were relaxed by a learned potential and then loosely by DFT, which in a few left the potential's cell as it was.", "In our tests the cohesive energies of 22 transition metals missed by 0.4 eV per atom on average, and a compound carries its elements' errors in proportion.", "A label such as F1 counts that element's sites, in the structure's order.", "The formation energy is relative to bcc K, fcc Ce, fcc Cu and F₂ molecules.", "Our list of phases has no other structure of this formula, so none was compared.", "r²SCAN can choose the wrong magnetic order, or give one to a crystal that really has none."], "caution": "Some of these results are doubtful; see the notes after them.", "structure": {"cell": {"a": 4.03, "b": 5.963, "c": 8.025, "alpha": 83.18, "beta": 87.23, "gamma": 87.96}, "sites": [["K", "2i", 0.4704, 0.4553, 0.2753], ["Ce", "1a", 0, 0, 0], ["Cu", "1b", 0, 0, 0.5], ["F", "2i", -0.0001, 0.124, 0.264], ["F", "2i", 0.0315, 0.304, 0.8331], ["F", "2i", 0.3309, 0.7909, 0.458], ["F", "2i", 0.4934, 0.807, 0.962]], "relaxed_in": "r²SCAN", "before_relaxation": {"source": "a calculated one from the Alexandria database", "space_group": "P-1", "cell": {"a": 4.128, "b": 6.067, "c": 8.107, "alpha": 82.49, "beta": 86.42, "gamma": 86.9}, "sites": [["K", "2i", 0.4614, 0.458, 0.2714], ["Ce", "1a", 0, 0, 0], ["Cu", "1b", 0, 0, 0.5], ["F", "2i", 0.0083, 0.1213, 0.2618], ["F", "2i", 0.0446, 0.3021, 0.833], ["F", "2i", 0.3233, 0.7842, 0.4616], ["F", "2i", 0.4825, 0.8092, 0.9626]]}}, "values": {"formation_energy_eV_per_atom": -3.142, "energy_above_hull_meV_per_atom": 74, "cohesive_energy_eV_per_atom": 4.53, "band_gap_eV": 1.05, "gap_is_direct": false, "least_direct_gap_eV": 1.15, "density_g_per_cm3": 3.77, "volume_Å3_per_atom": 15.93, "magnetic_order": "ferromagnetic", "kind_of_order_is_decided_in_this_method": false, "net_moment_μB_per_formula_unit": 1.0, "dimensions_of_bonding": 3, "is_polar": false, "nearest_neighbours_Å": {"Cu–F": 1.84, "Ce–F": 2.13, "K–F": 2.56}, "neighbours": {"K": "8 F at 2.56 to 3.08 Å", "Ce": "8 F at 2.13 to 2.43 Å [CeF₈ cube]", "Cu": "4 F (2 at 1.84 and 2 at 1.95 Å) [CuF₄ square]", "F1": "1 Cu at 1.95 Å, 1 Ce at 2.33 Å and 2 K at 2.80 and 2.86 Å", "F2": "1 Ce at 2.13 Å and 2 K at 2.56 and 2.57 Å", "F3": "1 Cu at 1.84 Å and 2 K at 2.59 and 2.65 Å", "F4": "2 Ce at 2.29 and 2.43 Å and 2 K at 2.60 and 3.08 Å"}, "shortest_distances_of_other_pairs_Å": {"K–Cu": 3.62, "K–K": 3.73}, "lowest_mixture_of_other_formulas": [{"formula": "K7Ce6F31", "space_group": "R3", "share_of_atoms": 0.611, "formation_energy_eV_per_atom": -3.779, "structure_is_by_analogy": true}, {"formula": "KCuF3", "space_group": "I4/mcm", "share_of_atoms": 0.347, "formation_energy_eV_per_atom": -2.39, "structure_is_from": "the Materials Project"}, {"formula": "CuF2", "space_group": "P2_1/c", "share_of_atoms": 0.042, "formation_energy_eV_per_atom": -1.833, "structure_is_from": "the Materials Project"}], "energy_above_that_mixture_meV_per_atom": 74}, "notes_on_the_results": {"notes": ["Another state ties with parallel spins, which are shown by convention.", "The lowest orders that were compared lie within 1 meV per magnetic atom of each other, so in this method the crystal would order only below about 10 K, if at all, unless other pairs of spins couple more strongly.", "Through its 8 F, Ce shares edges with 2 Ce, and corners with 2 Cu. Through its 4 F, Cu shares corners with 2 Ce. That count leaves out K.", "The magnetic order is undecided, since the lowest states are too close to rank with confidence.", "The band gap runs from the top of the valence bands at the zone-boundary point k = (0, 0.5, 0.5) in the minority spin to the bottom of the conduction bands at the zone-boundary point k = (0.5, 0, 0.5) in the other. The least direct gap within one spin lies at the zone-boundary point k = (0.5, 0, 0.5). Here k is in the reciprocal axes of the conventional cell.", "Without a U, the gap in r²SCAN of a compound with moments on an open d shell can be several times too narrow."]}, "run_times": {"relaxation_and_ground_state": ["The learned potential PET-MAD, first guess at the structure, which DFT may not use (12 atoms): 11 s on 4 vCPUs (Intel Xeon).", "r²SCAN single point, 6 runs (12 atoms): from 13 s (48 k-points, light settings) to 27 s (64 k-points, spin-polarised, light settings) on 4 vCPUs (Intel Xeon), summing to 2.3 min.", "r²SCAN single point, 10 runs (spin-polarised): from 10 s (24 atoms, 24 k-points, light settings) to 52 s (24 atoms, 112 k-points) on 16 vCPUs (Intel Xeon), summing to 3.4 min.", "r²SCAN relaxation (12 atoms, 96 k-points, spin-polarised, 7 steps): 25 s on 16 vCPUs (Intel Xeon).", "r²SCAN single point with band energies, 2 runs (12 atoms, 224 k-points, spin-polarised): 25 s (bands at 81 k-points) and 56 s (bands at 187 k-points) on 16 vCPUs (Intel Xeon).", "Together these used 93 vCPU-minutes."]}}